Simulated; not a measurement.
{"formula": "CsAgTiTe3", "space_group": "P2_1/m", "property": "Bader charges", "method": {"name": "r²SCAN+rVV10, with Bader's analysis of the density", "program": "our DFT code", "known_error": "In our tests on over 100 crystals, our DFT code's and VASP's mean charges of an element differed by 0.01 e in the median, and by about 0.3 e at most, in perchlorates, where our DFT code's match a calculation with all the electrons."}, "notes": ["Sites are numbered by element in the order of the structure's list, and are given only where an element's atoms differ by 0.05 e or more.", "A Bader charge is not an oxidation state: in a salt it's usually smaller, and in an alloy it also counts how the atoms share the space.", "Our own script averages the atoms' charges, and gives any maximum of the density on a bond between two like atoms of a non-metal or metalloid to those atoms.", "The values leave out spin–orbit coupling.", "The remaining notes are on the crystal's structure and ground state.", "The ground state's two gaps alone don't show whether spin–orbit coupling has inverted the bands.", "r²SCAN+rVV10 puts Cu's and Ag's filled d levels too high, so such a compound's gap is typically 0.6 to 1.1 eV too narrow, and can close."], "structure": {"cell": {"a": 9.39, "b": 4.121, "c": 11.042, "beta": 116.4}, "sites": [["Cs", "2e", 0.0215, 0.25, 0.2762], ["Ag", "2e", 0.5345, 0.25, 0.6027], ["Ti", "2e", 0.466, 0.25, 0.1637], ["Te", "2e", 0.3514, 0.25, 0.8779], ["Te", "2e", 0.6862, 0.25, 0.4259], ["Te", "2e", 0.7543, 0.25, 0.8706]], "relaxed_in": "r²SCAN+rVV10", "starting_structure": "a calculated one, made by putting other elements into a structure from the Materials Project or the Crystallography Open Database and relaxing it with the learned potential PET-OMat"}, "values": {"mean_charges_e": {"Cs": 0.76, "Ag": 0.06, "Ti": 1.54, "Te": -0.79}, "charges_of_unlike_sites_e": {"Te1": -0.85, "Te2": -0.66, "Te3": -0.84}, "mean_basin_volumes_Å3": {"Cs": 38.0, "Ag": 21.1, "Ti": 11.3, "Te": 40.3}}, "ground_state": {"method": "r²SCAN+rVV10", "program": "our DFT code", "energy_above_hull_meV_per_atom": 36, "magnetic_order": "none"}, "run_times": {"this_property": ["Our DFT code, r²SCAN+rVV10 single point with Bader charges (12 atoms, 120 k-points): 19 s on 16 vCPUs (Intel Xeon)."]}}